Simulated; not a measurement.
{"formula": "Na2Ga3Sb3", "space_group": "Pnma", "property": "orbital make-up of the electronic states", "method": {"name": "r²SCAN+rVV10, with Löwdin's projections of the states", "program": "our DFT code", "known_error": "In our tests on 61 crystals, our DFT code and VASP agreed within 0.05 eV on a centre and 1 point on a share nine times in ten, but another choice of orbitals often changes a share by 10 to 60% of itself, and typically moves a centre by 0.1 eV, or by 0.3 for an early metal's d and 0.7 for a metal's p."}, "notes": ["Our DFT code projects the states on free atoms' orbitals, made orthogonal by Löwdin's method, and our own script averages over energy, so counts and shares are approximate.", "A shell's centre is the mean energy of the middle 80% of its filled states, over all its element's atoms, and its marks are the means around their 10% and 90% points. Its count includes its share of the bonds, so a formally empty shell has one too.", "Energies are from the valence-band top, and states are counted down to −17 eV. A shell may have gaps between its marks, so its centre is a mean and needn't be a level. Weight in a distant band can pull a mark far out, and the centre too.", "The shares of the highest filled and the lowest empty state are means over any states that are degenerate with them. Those within 0.3 eV can differ, since a flatter band nearby can outweigh that state.", "The rest of the states lies in shells that aren't named, such as most elements' outer s, or in no orbital, as between the atoms. Most metals' empty p shells aren't projected on, so their neighbours' counts and shares take in part of that weight.", "These states are calculated without spin–orbit coupling, which would split Sb 5p.", "The remaining notes are on the crystal's structure and ground state.", "Without spin–orbit coupling, a narrow gap in r²SCAN+rVV10 of a compound of Sb, Te, Hg or Tl can be too wide as well as too narrow."], "values": {"filled_shells": {"Ga 4s": {"electrons_per_atom": 1.2, "centre_eV": -6.71, "lower_mark_eV": -10.5, "upper_mark_eV": -3.1}, "Ga 4p": {"electrons_per_atom": 2.1, "centre_eV": null, "lower_mark_eV": null, "upper_mark_eV": -1.0}, "Sb 5s": {"electrons_per_atom": 1.5, "centre_eV": -9.19, "lower_mark_eV": -10.8, "upper_mark_eV": -4.6}, "Sb 5p": {"electrons_per_atom": 3.6, "centre_eV": -2.5, "lower_mark_eV": -6.0, "upper_mark_eV": -0.8}}, "shares_within_0.3_eV_of_the_valence_band_top_percent": {"Sb 5p": 70, "Ga 4p": 23, "Ga 4s": 3, "Sb 5s": 1, "the rest": 3}, "shares_within_0.3_eV_of_the_conduction_band_bottom_percent": {"Ga 4s": 32, "Sb 5p": 26, "Ga 4p": 16, "Sb 5s": 11, "the rest": 15}, "shares_of_the_highest_filled_state_percent": {"Sb 5p": 79, "Ga 4p": 14, "Ga 4s": 3, "Sb 5s": 1, "the rest": 3}, "shares_of_the_lowest_empty_state_percent": {"Ga 4s": 39, "Sb 5p": 23, "Sb 5s": 14, "Ga 4p": 9, "the rest": 15}}, "structure": {"cell": {"a": 26.727, "b": 4.283, "c": 7.23}, "sites": [["Na", "4c", 0.0032, 0.25, 0.2213], ["Na", "4c", 0.183, 0.25, 0.2503], ["Ga", "4c", 0.1223, 0.25, 0.8968], ["Ga", "4c", 0.2923, 0.25, 0.0677], ["Ga", "4c", 0.3814, 0.25, 0.9521], ["Sb", "4c", 0.0718, 0.25, 0.5861], ["Sb", "4c", 0.2197, 0.25, 0.792], ["Sb", "4c", 0.4071, 0.25, 0.59]], "relaxed_in": "r²SCAN+rVV10", "starting_structure": "a calculated one from the Materials Project"}, "ground_state": {"method": "r²SCAN+rVV10", "program": "our DFT code", "energy_above_hull_meV_per_atom": 0, "magnetic_order": "none"}, "notes_on_the_results": {"notes": ["Part of Ga 4p lies far down, among the s bands, which pull its lower mark down to −9.7 eV, and can pull its centre too, which comes out at −3.66 eV, so neither is given as a value."]}, "run_times": {"this_property": ["Our DFT code, r²SCAN+rVV10 single point with density of states (32 atoms, 84 k-points, 312-point k-mesh for the density of states): 2.3 min on 16 vCPUs (AMD EPYC)."]}}